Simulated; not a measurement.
{"formula": "Sc2Cu2Al", "space_group": "P4/mbm", "property": "electric field gradients and quadrupole couplings", "method": {"name": "r²SCAN", "program": "dft", "known_error": "In our tests on 74 crystals, 83 quadrupole couplings of various elements lay typically 10% from the measured ones, and within 25% four times in five, though small ones can be far off."}, "notes": ["The gradients are for atoms at rest. Vzz is the tensor's principal value of largest size. A coupling is the size of eQVzz/h, for the isotope's tabulated quadrupole moment Q (Stone, IAEA, INDC(NDS)-0833, 2021)."], "caution": "Some of these results are doubtful; see the notes after them.", "values": {"sites": {"Sc": {"Vzz_1e21_V_per_m2": 1.87, "asymmetry": 0.9, "isotope": "45Sc", "quadrupole_coupling_size_MHz": 9.97, "highest_NQR_line_MHz": 1.95}, "Cu": {"Vzz_1e21_V_per_m2": 4.04, "asymmetry": 0.6, "Vzz_axis": "along c", "isotope": "63Cu", "quadrupole_coupling_size_MHz": 21.5, "highest_NQR_line_MHz": 11.4}, "Al": {"Vzz_1e21_V_per_m2": 2.07, "asymmetry": 0.0, "isotope": "27Al", "quadrupole_coupling_size_MHz": 7.33, "highest_NQR_line_MHz": 2.2}}}, "structure": {"cell": {"a": 7.009, "c": 3.452}, "sites": [["Sc", "4g", 0.1711, 0.6711, 0], ["Cu", "4h", 0.3737, 0.8737, 0.5], ["Al", "2b", 0, 0, 0.5]], "relaxed_in": "r²SCAN", "starting_structure": "a calculated one from the Alexandria database"}, "ground_state": {"method": "r²SCAN", "program": "dft", "energy_above_hull_meV_per_atom": 22, "magnetic_order": "none"}, "notes_on_the_results": {"notes": ["By Löwdin's projections, Cu's d orbitals hold 9.67 electrons, and dxy + dx²−y² − (dxz + dyz)/2 − dz² is +0.01, with z along the axis of Vzz. These counts move charge from anions to cations, so they compare only between sites with like neighbours, and to about 0.03 electron. A positive imbalance makes Vzz more positive, but uneven p orbitals, which aren't counted, often outweigh it.", "At Sc and Al, a coarser mesh of k-points may change the gradient by up to a quarter, or by 0.04 × 10²¹ V/m² where it is small.", "Where the asymmetry is near 1, Vzz's sign and axis say little."]}, "run_times": {"this_property": ["r²SCAN single point with electric field gradients (10 atoms, 2,352 k-points): 14 s on 16 vCPUs (AMD EPYC).", "r²SCAN single point with electric field gradients (10 atoms, 1,078 k-points): 25 s on 4 vCPUs (AMD EPYC).", "r²SCAN single point (10 atoms, 504 k-points): 24 s on 4 vCPUs (AMD EPYC).", "Together these used 7.0 vCPU-minutes."]}}